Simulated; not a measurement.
{"formula": "Sc5Mg2Rh2Ag", "space_group": "P4/mbm", "property": "optical response and colour of a metal", "method": {"name": "r²SCAN", "program": "dft", "known_error": "In our tests on 21 metals, its reflectance near 633 nm missed the measured one by 4 percentage points in the median, but by 19 to 28 in copper, TiN and AuAl₂, and in an earlier test by 38 in VN."}, "notes": ["The spectrum is that of independent particles, without local fields or spin–orbit coupling. The free electrons' damping isn't calculated, but taken as 0.1 eV. The transitions between bands are smeared by 0.1 eV, and their lifetimes, which would smooth peaks and dips, are left out.", "A reflectance is a flat surface's at normal incidence, and the colour is that of its mirror reflection in daylight. They and ε are means over polarisations. The film is free-standing and has that mean ε, and the sunlight is AM1.5G. The sphere is far smaller than the wavelength, and a value for a range is a mean over photon energy.", "The lowest plasmon is taken as the first energy at which ε₁ rises through zero with an ε₂ under 2, or under 5 if that zero is sharp. The strongest peak of energy loss can lie far higher. Over 8 eV ε₁ often grazes zero, so the plasmon can be many eV wide, and another zero could have counted. Its energy hasn't been tested against measurement."], "structure": {"cell": {"a": 11.096, "c": 3.44}, "sites": [["Sc", "2c", 0, 0.5, 0.5], ["Sc", "8j", 0.0718, 0.2045, 0.5], ["Mg", "4g", 0.1751, 0.6751, 0], ["Rh", "4g", 0.3701, 0.8701, 0], ["Ag", "2a", 0, 0, 0]], "relaxed_in": "r²SCAN", "starting_structure": "a calculated one from the Alexandria database"}, "values": {"unscreened_plasma_energy_of_free_electrons_eV": 2.59, "least_unscreened_plasma_energy_over_polarisations_eV": 2.07, "polarisation_of_plasmon_and_onset": "along c", "lowest_plasmon_eV": 11.87, "interband_onset_eV": null, "reflectance_percent": {"450 nm": 47, "550 nm": 51, "633 nm": 55, "650 nm": 56}, "permittivity_at_633_nm": {"ε1": -4.1, "ε2": 14}, "interband_ε2": {"0.5 eV": 78, "0.75 eV": 47, "1 eV": 34, "1.25 eV": 30, "1.5 eV": 21, "2 eV": 14, "3 eV": 10, "5 eV": 8.5}, "plasmonic_quality_−ε1/ε2_at_633_nm": 0.28, "colour_CIELAB": {"L*": 77, "a*": 3, "b*": 5, "C*": 5}, "sunlight_absorbed_by_an_opaque_piece_percent": 41, "daylight_through_a_10_nm_film_percent": 34, "width_of_hyperbolic_range_eV": 0.0, "absorption_of_a_small_sphere_in_water_um2_per_um3": {"400 to 700 nm": 22, "700 to 1350 nm": 5.9}, "mean_interband_ε2_from_800_to_2500_nm": 38}, "ground_state": {"method": "r²SCAN", "program": "dft", "energy_above_hull_meV_per_atom": 45, "magnetic_order": "none"}, "notes_on_the_results": {"notes": ["The free electrons' plasma energy is 2.59 eV (2.1 across c and 3.4 along c). The plasmon is given for light polarised along c, where the crystal conducts best. That polarisation's ε₁ first rises through zero at 2.28 eV, but with an ε₂ of 12 that is too damped to count as a plasmon. The lowest zero that is sharp, or has little loss, is the plasmon at 11.87 eV.", "Up to 8 eV, the mean ε₂ of the transitions between bands has a local peak of 9.7 at 4.8 eV. For light polarised along c, the ε₂ of the transitions between bands is already over 1 at 0.3 eV, the lowest energy that is looked at, so no onset is given. A clear window, in which it stays under 1 just above the plasmon, is looked for only where the plasmon lies under 5 eV.", "Between 0.5 and 5 eV, a small sphere of it in water absorbs with its most prominent peak at 4.08 eV, where its cross-section for each volume is 56 μm² per μm³ and ε is −0.97 + 6.6i. The sphere's plasmon needs ε₁ near −3.5 and a small ε₂.", "From 2.28 eV to 2.61 eV, ε₁ is negative for one polarisation and positive for another, and that is the widest of several such stretches. But to count as hyperbolic it has to be larger in size than ε₂ in both, and no such range is 0.05 eV wide. Within that stretch it comes nearest at 2.44 eV, where ε is −2.2 + 10i across c and 1.2 + 13i along c."]}, "run_times": {"this_property": ["r²SCAN single point with independent-particle optics (20 atoms, 144 k-points, 72-point k-mesh for the optics, 322 bands, k·p interpolation between the k-points): 3.2 min on 4 vCPUs (Intel Xeon)."]}}